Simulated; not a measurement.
{"formula": "Ti4Cr2Si5", "space_group": "Ibam", "property": "Bader charges", "method": {"name": "r²SCAN, with Bader's analysis of the density", "program": "our DFT code", "known_error": "In our tests on over 100 crystals, our DFT code's and VASP's mean charges of an element differed by 0.01 e in the median, and by about 0.3 e at most, in perchlorates, where our DFT code's match a calculation with all the electrons."}, "notes": ["Sites are numbered by element in the order of the structure's list, and are given only where an element's atoms differ by 0.05 e or more.", "A Bader charge is not an oxidation state: in a salt it's usually smaller, and in an alloy it also counts how the atoms share the space.", "Our own script averages the atoms' charges, and gives any maximum of the density on a bond between two like atoms of a non-metal or metalloid to those atoms.", "Electrons between the atoms, as in an electride, count as an atom's unless the density has a maximum there.", "The remaining notes are on the crystal's structure and ground state.", "r²SCAN puts the magnetic metals Cr, Fe and Co too low in energy beside many of their compounds, so one that has been made can seem unstable, most of all where that element is among its competing phases.", "r²SCAN can give a metal moments that are too large, or that the real one lacks, and can choose the wrong order."], "values": {"mean_charges_e": {"Ti": 1.23, "Cr": 0.41, "Si": -1.15}, "charges_of_unlike_sites_e": {"Ti1": 1.27, "Ti2": 1.19, "Si1": -1.4, "Si2": -0.95, "Si3": -1.22}, "mean_basin_volumes_Å3": {"Ti": 10.3, "Cr": 11.2, "Si": 17.7}}, "structure": {"cell": {"a": 7.718, "b": 16.117, "c": 4.884}, "sites": [["Ti", "8j", 0.1112, 0.1416, 0], ["Ti", "8j", 0.2446, 0.4359, 0], ["Cr", "8g", 0, 0.3093, 0.25], ["Si", "4a", 0, 0, 0.25], ["Si", "8j", 0.0849, 0.5669, 0], ["Si", "8j", 0.2038, 0.7835, 0]], "relaxed_in": "r²SCAN", "starting_structure": "a calculated one from the Alexandria database"}, "ground_state": {"method": "r²SCAN", "program": "our DFT code", "energy_above_hull_meV_per_atom": 18, "magnetic_order": "antiferromagnetic"}, "run_times": {"this_property": ["Our DFT code, r²SCAN single point with Bader charges (44 atoms, 160 k-points, spin-polarised): 1.9 min on 16 vCPUs (AMD EPYC)."]}}